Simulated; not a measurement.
{"property": "formation energy and charge levels of a defect in a 2D semiconductor or insulator", "host": "monolayer SnS (puckered)", "formula": "SnS", "defect": "H on a site of S", "symbol": "H_S", "series": ["Atoms on a site of S, in monolayer SnS, with what is put in changing", "Monolayers with H on the site of an anion, with the host changing"], "method": "Plane-wave PAW DFT in our DFT code, on a free-standing monolayer that repeats only in its plane, with no symmetry and no vibrations. r²SCAN+rVV10 made 73 rough relaxations in a cell of 48 sites at one k-point, from different sites, remade bonds, random moves and net spins, and from the lowest neutral shapes among 120 relaxations in a learned potential. The search had no starts from the learned potential PET-MAD. In 3,051 other cases its starts gave a neutral form over 0.1 eV (4% of a typical gap) below the other first starts' in 1.0%, and such a form of another defect in 2.4%. That test covered only neutral states. r²SCAN+rVV10 relaxed the lowest few at each charge in the main cell of 100 sites at Γ, and HSE06, which has no dispersion here, relaxed the lowest few of those, and each charge's shape at the next. r²SCAN+rVV10 also tried HSE06's lowest. rev-vdW-DF2 relaxed only r²SCAN+rVV10's lowest, or failing that HSE06's. Each of these three functionals has its own lattice, which is held. Forces were brought under 0.025 eV/Å. The charges from −2 to +2 were tried. The screened hybrid is a single point on HSE06's structure. It is r²SCAN with a share of exact exchange that follows the sheet's calculated screening, from 10% at short range to 100% at long range. Spin–orbit coupling is only in the values that name it, which are single points with any moment along the normal. Each listed charge's lowest state in the main cell was tested by our DFT code's search for lower electronic states. A charged cell is corrected to a lone defect by our own form of the dielectric-slab correction (after Komsa and others, Phys. Rev. X 4, 031044), with r²SCAN+rVV10's static polarisabilities and the far atoms' potentials.", "lab_check_and_known_error": "This kind missed its lab check for levels, sites and ionisation energies, and passed it for the type of doping. The levels were measured by tunnelling in Mo and W dichalcogenides on substrates, while these sheets are free, and are themselves uncertain by 0.1 to 0.35 eV. With spin–orbit shifts added, HSE06's one-electron levels missed 21 measured depths by 0.30 eV on average (14% of the gap, against a mark of 10%), mostly by being shallower, and ordered 87% of clearly different pairs rightly. Its charge transition levels missed 12 by 0.29 eV (15%), the screened hybrid's by 0.27 (14%), and both ordered only 55% rightly. HSE06 had the measured type of doping in 24 of 26 cases, and the site, shape or spin in 10 of 14, some of them measured on thicker crystals, and two hosts' ionisation energies missed by 3% on average. Before doubtful measurements were set aside those were 25 of 29, 10 of 15 and, for three hosts, 6%. No formation energy was checked against a measurement. In r²SCAN+rVV10, and mostly in Mo and W dichalcogenides, a cell about twice as large moved formation energies and levels by 0.02 eV on average (under 1% of the mean energy or gap), though a shallow carrier's can move by 0.2. In that functional VASP repeated 49 formation energies to 0.02 eV on average (0.7% of their mean size), and 99 levels to under 0.01 eV (0.3% of the gap). In 59 cases from across this kind, a search with three times the starts found an HSE06 state that was over 0.1 eV lower (4% of a typical gap) at 10 of 195 charges, by up to 0.85 eV, though at none in a Mo or W dichalcogenide.", "definitions": "A defect counts as named while its guests stay near their sites and no other atom leaves its own by most of a bond. Other defects of the same atoms, such as swaps, weren't searched in full. Charge transition levels are thermodynamic, between the lowest shapes and spins found at each charge, and include the weakly screened energy of charging a sheet in vacuum. Of the band gaps, only the screened hybrid's and G₀W₀'s have that energy too, so a level just beyond another method's edge (a negative depth) can be inside a free sheet's gap. The screened hybrid's depths can be a few tenths of an eV too large, as its gap is mostly wider than G₀W₀'s and lacks spin–orbit coupling. A substrate or a dielectric would narrow the gap, and make donors and acceptors shallower. A carrier spreads over the cell if its mean weight on the outer half of the atoms is over 60% of that on all. A charge that is only such a carrier isn't counted, and a method that doesn't hold a charge has no value for its levels. A defect that is positive at mid-gap acts as a donor, and one that is negative as an acceptor, while a neutral one may still be a deep trap. There two charges are given where a level lies within 0.1 eV, and a neutral defect's spread carrier counts as given up. The screening length is 2π times the in-plane polarisability. One-electron levels are Kohn–Sham eigenvalues above that method's valence band, aligned by the far atoms with no charge correction. They're among the ten bands on either side of the last filled one, less those that spread over the cell. Without spin or spin–orbit coupling each holds two electrons. HSE06's solid reservoirs have r²SCAN+rVV10's cells, which are scaled to its own minimum unless they hold layers, chains or molecules. In a limit that is rich in one of the host's elements, the monolayer sets the other's, and no further compound is considered. A method in which the monolayer is unstable against its elements has no such limits. Heights count from the bent sheet, and nearest atoms are in Å from the defect's middle, with z along the normal. Moments are Hirshfeld's. A small v is a vacancy.", "notes": ["H_S(-1) is counted, in r²SCAN+rVV10 and the runs that start from it, with another shape. There: One Sn lies 0.39 Å outwards and 0.98 Å sideways from a site of S, with 1 H at 1.92 Å, 1 S at 2.61 Å and 1 Sn at 3.03 Å. From it, that site's other neighbours are 1 Sn at 3.45 Å. One H lies 0.84 Å inwards and 0.44 Å sideways from a site of S, with 2 Sn at 1.90 and 1.92 Å. A site of Sn is empty, and around it S–S is 3.75 Å, against 3.62 Å in the perfect sheet. Those two sites are 2.67 Å apart. Of the host's atoms, these have drawn together: S–Sn from 3.31 to 2.80 Å. The sheet bends by 0.3 Å across the cell.", "H_S(-2) bends or strains the whole cell, so its energy depends on the cell's size.", "H_S(-2) fits the model of its charge poorly, so its correction is less sure.", "At the charge +2, r²SCAN+rVV10 didn't hold a further hole at the defect.", "The charge -3 wasn't tried, and may be stable too.", "In HSE06 the charge -2 is stable over less than 0.15 eV, which is within the method's error."], "host_values": {"lattice_constants_Å": {"HSE06": [3.965, 4.439], "r²SCAN+rVV10": [3.959, 4.353], "rev-vdW-DF2": [4.053, 4.243]}, "bonds_in_HSE06_Å": {"Sn–S": [2.57, 2.66]}, "band_gap_eV": {"HSE06": 2.23, "screened hybrid": 3.08, "r²SCAN+rVV10": 1.87, "rev-vdW-DF2": 1.51, "r²SCAN+rVV10 with spin–orbit coupling": 1.79, "G₀W₀ from r²SCAN, on HSE06's structure": 3.07}, "valence_band_from_the_vacuum_eV": {"HSE06": -5.21, "screened hybrid": -5.67, "r²SCAN+rVV10": -4.95, "rev-vdW-DF2": -4.79, "r²SCAN+rVV10 with spin–orbit coupling": -4.96}, "static_screening_length_in_r²SCAN+rVV10_Å": 79.6, "carriers_trapped_by_the_perfect_sheet": {"about": "In the same cells and methods, the sheet with no defect was searched for a pair of holes or of electrons that traps itself, from joined atoms and broken bonds, and in HSE06 for a single carrier, from a few distortions. A positive depth means that they are lower trapped than in the band, and a negative one that the state is metastable. No barrier to trapping was calculated, and none of this was checked against a measurement.", "states": [{"carriers": "an electron", "structure_in_HSE06": "Of the host's atoms, these have drawn together: S–Sn from 3.37 to 2.67 Å. Of the host's atoms, these have drawn apart: S–Sn from 2.66 to 3.12 Å, S–Sn from 2.66 to 3.15 Å and S–Sn from 2.66 to 3.26 Å. The sheet bends by 0.3 Å across the cell. The largest moment is 0.31 μB, on Sn.", "transition": "(0/-1)", "below_the_conduction_band_eV": {"HSE06": -0.44, "screened hybrid": -0.01}}, {"carriers": "two electrons", "structure_in_HSE06": "Of the host's atoms, these have drawn together: S–Sn from 3.37 to 2.61 Å, S–Sn from 3.37 to 2.69 Å, S–Sn from 3.37 to 2.75 Å and Sn–Sn from 4.16 to 3.01 Å. Of the host's atoms, these have drawn apart: S–Sn from 2.66 to 3.18 Å, S–Sn from 2.66 to 3.24 Å and S–Sn from 2.66 to 3.52 Å. The sheet bends by 0.4 Å across the cell.", "transition": "(0/-2)", "below_the_conduction_band_eV": {"HSE06": -0.16, "screened hybrid": 0.28, "r²SCAN+rVV10": -0.3}}, {"carriers": "a hole", "structure_in_HSE06": "No bond is made or broken. The sheet bends by 0.2 Å across the cell. The largest moment is 0.32 μB, on Sn.", "transition": "(+1/0)", "above_the_valence_band_eV": {"HSE06": -0.15, "screened hybrid": 0.23}}, {"carriers": "two holes", "structure_in_HSE06": "Of the host's atoms, these have drawn together: S–Sn from 3.37 to 2.60 Å (×2). Of the host's atoms, these have drawn apart: S–Sn from 2.66 to 3.47 Å (×2). The sheet bends by 0.5 Å across the cell.", "transition": "(+2/0)", "above_the_valence_band_eV": {"HSE06": -0.08, "screened hybrid": 0.26, "r²SCAN+rVV10": -0.36}}]}, "formation_energy_eV_per_formula_unit": {"HSE06": -0.82, "r²SCAN+rVV10": -0.77, "rev-vdW-DF2": -0.83}}, "formation_energy_when_neutral_eV": {"from H₂ gas and α-S": {"HSE06": 2.55, "r²SCAN+rVV10": 2.58, "rev-vdW-DF2": 2.49}, "on the two limits": "They are lower bounds, since a guest's own compounds with the host's elements may form first, which can raise them by several eV.", "Sn-rich, with H from H₂ gas": {"HSE06": 1.73, "r²SCAN+rVV10": 1.81, "rev-vdW-DF2": 1.66}, "S-rich, with H from H₂ gas": {"HSE06": 2.55, "r²SCAN+rVV10": 2.58, "rev-vdW-DF2": 2.49}}, "charge_with_the_Fermi_level_at_mid_gap": {"HSE06": "+1", "screened hybrid": "+1", "r²SCAN+rVV10": "+1", "rev-vdW-DF2": "+1"}, "charges_stable_within_the_gap": {"HSE06": [1, 0, -1, -2], "screened hybrid": [1, 0, -1, -2]}, "charge_transition_levels": [{"transition": "(+1/0)", "from_the_vacuum_eV": {"HSE06": -3.61, "screened hybrid": -3.71, "r²SCAN+rVV10": -3.66, "rev-vdW-DF2": -3.55, "r²SCAN+rVV10 with spin–orbit coupling": -3.68}, "above_the_valence_band_eV": {"HSE06": 1.6, "screened hybrid": 1.96, "r²SCAN+rVV10": 1.29, "rev-vdW-DF2": 1.24, "r²SCAN+rVV10 with spin–orbit coupling": 1.28}, "below_the_conduction_band_eV": {"HSE06": 0.63, "screened hybrid": 1.12, "r²SCAN+rVV10": 0.58, "rev-vdW-DF2": 0.27, "r²SCAN+rVV10 with spin–orbit coupling": 0.51}}, {"transition": "(0/-1)", "caution": "Some of these results are doubtful; see the notes after them.", "from_the_vacuum_eV": {"HSE06": -3.59, "screened hybrid": -3.63, "r²SCAN+rVV10": -3.58, "rev-vdW-DF2": -3.61, "r²SCAN+rVV10 with spin–orbit coupling": -3.6}, "above_the_valence_band_eV": {"HSE06": 1.62, "screened hybrid": 2.05, "r²SCAN+rVV10": 1.38, "rev-vdW-DF2": 1.19, "r²SCAN+rVV10 with spin–orbit coupling": 1.36}, "below_the_conduction_band_eV": {"HSE06": 0.61, "screened hybrid": 1.04, "r²SCAN+rVV10": 0.49, "rev-vdW-DF2": 0.32, "r²SCAN+rVV10 with spin–orbit coupling": 0.42}, "notes_on_the_results": {"caution": ["At the charge -1, r²SCAN+rVV10 has another shape or spin than HSE06, and rev-vdW-DF2 starts from that. At the charge -1 the same atoms were 0.3 eV lower as another defect, in HSE06, which isn't counted."]}}, {"transition": "(-1/-2)", "caution": "Some of these results are doubtful; see the notes after them.", "from_the_vacuum_eV": {"HSE06": -3.08, "screened hybrid": -3.22, "r²SCAN+rVV10": -3.09, "rev-vdW-DF2": -2.94, "r²SCAN+rVV10 with spin–orbit coupling": -3.11}, "above_the_valence_band_eV": {"HSE06": 2.13, "screened hybrid": 2.45, "r²SCAN+rVV10": 1.87, "rev-vdW-DF2": 1.85, "r²SCAN+rVV10 with spin–orbit coupling": 1.85}, "below_the_conduction_band_eV": {"HSE06": 0.1, "screened hybrid": 0.63, "r²SCAN+rVV10": 0.0, "rev-vdW-DF2": -0.34, "r²SCAN+rVV10 with spin–orbit coupling": -0.07}, "notes_on_the_results": {"caution": ["At the charge -1, r²SCAN+rVV10 has another shape or spin than HSE06, and rev-vdW-DF2 starts from that. At the charge -1 the same atoms were 0.3 eV lower as another defect, in HSE06, which isn't counted."]}}], "agreement_of_the_methods": "HSE06, r²SCAN+rVV10 and rev-vdW-DF2 agree on the sign of the formation energy from the elements, and span 0.09 eV, or 3% of the largest. HSE06, screened hybrid, r²SCAN+rVV10 and rev-vdW-DF2 agree on its charge at mid-gap. From the vacuum, the 4 functionals' (+1/0) levels span 0.16 eV, or 7% of HSE06's gap. From the vacuum, the 4 functionals' (0/-1) levels span 0.05 eV, or 2% of HSE06's gap. From the vacuum, the 4 functionals' (-1/-2) levels span 0.28 eV, or 13% of HSE06's gap.", "states": [{"charge": 1, "method": "HSE06", "net_spin_μB": 0, "structure": "One H lies 0.72 Å inwards and 0.53 Å sideways from a site of S, with 2 Sn at 1.96 and 2.07 Å. From it, that site's other neighbours are 1 Sn at 3.59 Å. Of the host's atoms, these have drawn together: S–Sn from 3.37 to 2.73 Å. The sheet bends by 0.2 Å across the cell.", "Bader_charges_e": ["H -0.47"], "one_electron_levels_in_the_gap_eV": {"HSE06": [], "r²SCAN+rVV10 with spin–orbit coupling": []}, "charge_correction_eV": 0.5, "nearest_atoms": ["H 0.00 0.00 0.21", "Sn -0.41 -0.53 -1.63", "Sn 1.24 1.44 1.04", "S 1.44 2.17 -1.38", "Sn -2.73 2.04 1.36", "S 1.47 -2.35 -1.30", "Sn 1.45 -2.78 1.24", "Sn -2.42 -2.81 1.48", "S 3.35 -0.07 0.85", "S -2.41 -2.11 -0.98", "S -2.44 2.11 -1.16"]}, {"charge": 0, "method": "HSE06", "net_spin_μB": 1, "structure": "One H lies 0.74 Å inwards and 0.56 Å sideways from a site of S, with 2 Sn at 1.95 and 2.00 Å. From it, that site's other neighbours are 1 Sn at 3.46 Å. Around a taken site of S, Sn–Sn has closed from 3.96 to 3.32 Å and Sn–Sn has closed from 4.16 to 3.60 Å. The sheet bends by 0.2 Å across the cell.", "largest_moments_μB": ["Sn 0.40", "Sn 0.23", "S 0.06"], "Bader_charges_e": ["H -0.48"], "one_electron_levels_in_the_gap_eV": {"HSE06": ["1.04: up, filled, 67% on Sn, 27% on S, 6% on H", "1.97: down, empty, 67% on Sn, 28% on S, 5% on H"], "r²SCAN+rVV10 with spin–orbit coupling": ["0.93: filled", "1.59: empty"]}, "nearest_atoms": ["H 0.00 0.00 0.20", "Sn 0.84 1.53 1.19", "Sn -0.35 -0.28 -1.69", "Sn -2.41 2.17 1.38", "Sn 1.47 -2.42 1.14", "S 1.53 -2.06 -1.40", "S 1.34 2.44 -1.13", "Sn -2.38 -2.45 1.34", "S -2.37 -1.88 -1.15", "S 3.43 0.09 0.91", "S -2.50 2.55 -1.13", "S -4.36 0.30 1.04"], "next_states_found": [{"higher_by_eV": {"HSE06": 0.08}, "net_spin_μB": 1, "structure": "One H lies 1.04 Å from the sheet's middle plane, leaning from its nearest atom, with 1 Sn at 1.90 Å. A site of S is empty, and around it Sn–Sn is 3.30, 3.89 and 3.96 Å, against 3.96 and 4.16 Å in the perfect sheet. Of the host's atoms, these have drawn together: S–Sn from 3.37 to 2.78 Å. The sheet bends by 0.2 Å across the cell."}]}, {"charge": -1, "method": "HSE06", "net_spin_μB": 0, "structure": "One Sn lies 0.43 Å outwards and 1.18 Å sideways from a site of S, with 1 H at 1.96 Å, 1 S at 2.60 Å and 1 Sn at 3.03 Å. From it, that site's other neighbours are 1 Sn at 3.47 Å. One H lies 0.67 Å inwards and 0.58 Å sideways from a site of S, with 2 Sn at 1.93 and 1.96 Å. A site of Sn is empty, and around it S–S is 3.86 Å, against 3.66 Å in the perfect sheet. Those two sites are 2.66 Å apart. Of the host's atoms, these have drawn together: S–Sn from 3.37 to 2.79 Å. The sheet bends by 0.3 Å across the cell.", "Bader_charges_e": ["Sn +0.53", "H -0.48"], "one_electron_levels_in_the_gap_eV": {"HSE06": ["1.03: filled, 73% on Sn, 21% on S, 5% on H"], "r²SCAN+rVV10 with spin–orbit coupling": ["0.83 (×2): filled"]}, "charge_correction_eV": 0.5, "nearest_atoms": ["Sn -0.18 0.19 1.61", "H -0.83 -1.24 0.43", "Sn -0.91 -1.16 -1.50", "S 0.72 1.27 -0.58", "Sn -3.02 1.24 1.64", "Sn 0.97 -3.32 1.31", "S 1.04 -2.91 -1.22", "S 3.21 -1.11 1.17", "Sn -2.92 -3.38 1.30", "S -2.92 -2.91 -1.20", "S 2.91 3.69 1.41", "S -1.10 3.77 1.24", "Sn 2.76 3.01 -1.03", "S -3.04 1.60 -0.92", "S -4.88 -0.80 1.08", "S -0.98 -5.17 0.96", "Sn 4.96 0.77 1.64", "Sn -1.00 3.16 -1.27"], "next_states_found": [{"higher_by_eV": {"HSE06": 0.09}, "net_spin_μB": 0, "structure": "One H lies 0.88 Å from the sheet's middle plane, bridging two atoms, with 2 Sn at 1.98 Å. A site of S is empty, and around it Sn–Sn is 3.35 (×2) and 3.47 Å, against 3.96 and 4.16 Å in the perfect sheet. Of the host's atoms, these have drawn together: S–Sn from 3.37 to 2.68 Å and S–Sn from 3.37 to 2.80 Å. Of the host's atoms, these have drawn apart: S–Sn from 2.66 to 3.16 Å, S–Sn from 2.66 to 3.17 Å and S–Sn from 2.66 to 3.33 Å. The sheet bends by 0.2 Å across the cell."}]}, {"charge": -2, "method": "HSE06", "net_spin_μB": 1, "structure": "One Sn lies 0.42 Å inwards and 0.42 Å sideways from a site of S, with 1 H at 1.86 Å, 1 S at 2.88 Å and 3 Sn at 2.95, 2.98 and 3.09 Å. One H lies 0.70 Å beyond the sheet's outer plane of atoms, leaning from its nearest atom, with 1 Sn at 1.86 Å. A site of Sn is empty, and around it S–S is 4.39 Å, against 3.96 Å in the perfect sheet. Those two sites are 2.57 Å apart. Of the host's atoms, these have drawn together: S–Sn from 3.37 to 2.66 Å and S–Sn from 3.37 to 2.77 Å. Of the host's atoms, these have drawn apart: S–Sn from 2.66 to 3.25 Å and S–Sn from 2.66 to 3.34 Å. The sheet bends by 0.3 Å across the cell.", "largest_moments_μB": ["Sn 0.39", "Sn 0.24", "S 0.09"], "Bader_charges_e": ["Sn +0.27", "H -0.45"], "one_electron_levels_in_the_gap_eV": {"HSE06": ["0.51: up, filled, 69% on Sn, 29% on S", "1.14: up, filled, 68% on Sn, 28% on S", "0.57: down, filled, 69% on Sn, 28% on S", "2.05: down, empty, 69% on Sn, 28% on S"], "r²SCAN+rVV10 with spin–orbit coupling": ["0.42: filled", "0.47: filled", "0.96: filled", "1.60: empty"]}, "charge_correction_eV": 2.02, "nearest_atoms": ["Sn 0.17 0.30 0.85", "H -0.49 -0.50 2.40", "Sn -1.84 -2.23 2.06", "Sn 2.42 2.27 1.60", "Sn -1.69 2.47 1.54", "S -1.72 -1.52 -0.36", "Sn 2.18 -1.82 1.46", "S 2.60 -1.96 -1.06", "S 2.31 2.81 -0.90", "S 0.26 -3.69 1.41", "S -1.72 2.94 -1.00", "S -3.75 0.82 1.36", "Sn -3.56 0.13 -1.09"]}], "lowest_neutral_shapes_of_the_search": [{"method": "r²SCAN+rVV10, roughly, in the small cell", "above_the_lowest_eV": 0.0, "net_spin_μB": 1, "structure": "One H lies 0.76 Å inwards and 0.45 Å sideways from a site of S, with 2 Sn at 1.93 and 2.00 Å. From it, that site's other neighbours are 1 Sn at 3.39 Å. Around a taken site of S, Sn–Sn has closed from 3.96 to 3.30 Å and Sn–Sn has closed from 4.17 to 3.61 Å."}, {"method": "r²SCAN+rVV10, roughly, in the small cell", "above_the_lowest_eV": 0.09, "net_spin_μB": 1, "structure": "One Sn lies 0.96 Å inwards and 0.36 Å sideways from a site of S, with 1 H at 1.85 Å, 2 S at 2.57 and 2.87 Å and 2 Sn at 3.14 and 3.21 Å. One H lies 0.52 Å outwards and 1.38 Å sideways from a site of S, with 1 Sn at 1.85 Å. A site of Sn is empty, and around it S–S is 3.76 Å, against 3.96 Å in the perfect sheet. Those two sites are 2.57 Å apart. The sheet bends by 0.2 Å across the cell."}, {"method": "r²SCAN+rVV10, roughly, in the small cell", "above_the_lowest_eV": 0.12, "net_spin_μB": 1, "structure": "One H lies 1.33 Å sideways from a site of S, with 1 Sn at 1.92 Å. From it, that site's other neighbours are 2 Sn at 3.65 and 3.78 Å. Around a taken site of S, Sn–Sn has closed from 4.17 to 3.26 Å. Of the host's atoms, these have drawn together: S–Sn from 3.31 to 2.79 Å. The sheet bends by 0.2 Å across the cell."}], "run_times": ["r²SCAN+rVV10 single point in our DFT code (48 atoms): 20 s on 4 vCPUs (AMD EPYC).", "r²SCAN+rVV10 rough relaxations of the search, up to eight in turn, in our DFT code, 16 runs (48 atoms): 163 to 1,917 s each on 4 vCPUs (AMD EPYC 9755).", "relaxations with a learned potential, and not DFT (48 atoms): 3 s on one shared H100.", "r²SCAN+rVV10 single point in our DFT code, 6 runs (100 atoms): 44 to 170 s each on 16 vCPUs (AMD EPYC, AMD EPYC 9755, Intel Xeon 6975P-C).", "r²SCAN+rVV10 relaxation in our DFT code, 12 runs (100 atoms): 159 to 448 s each on 16 vCPUs (AMD EPYC 9755, Intel Xeon 6975P-C).", "HSE06 single point in our DFT code (100 atoms): 16 s on one H200.", "HSE06 relaxation in our DFT code, 13 runs (100 atoms): 16 to 35 s each on one H100.", "HSE06 search for a lower electronic state in our DFT code, 6 runs (100 atoms): 35 to 48 s each on one H100.", "r²SCAN+rVV10 search for a lower electronic state in our DFT code, 5 runs (100 atoms): 283 to 538 s each on 16 vCPUs (AMD EPYC 9755).", "screened hybrid single point in our DFT code (100 atoms): 37 s on one H200.", "screened hybrid single point with a search for a lower electronic state in our DFT code, 4 runs (100 atoms): 50 to 134 s each on one H100.", "rev-vdW-DF2 single point in our DFT code (100 atoms): 46 s on 16 vCPUs (AMD EPYC).", "rev-vdW-DF2 relaxation with a search for a lower electronic state in our DFT code, 4 runs (100 atoms): 154 to 640 s each on 16 vCPUs (AMD EPYC 9755, Intel Xeon 6975P-C, Intel Xeon Platinum 8259CL).", "r²SCAN+rVV10 spin–orbit single point in our DFT code (100 atoms): 11 s on one H200.", "r²SCAN+rVV10 spin–orbit single point with a search for a lower electronic state in our DFT code, 4 runs (100 atoms): 12 to 34 s each on one H100."]}